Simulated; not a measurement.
{"formula": "Pb4SeBr6", "space_group": "Imm2", "property": "dielectric response", "method": {"name": "r²SCAN perturbation theory for the field, and r²SCAN+rVV10 finite displacements for the vibrations, at 0 K", "program": "dft", "known_error": "In our tests of r²SCAN on salts of Pb or Bi, without spin–orbit coupling, no electronic permittivity under 10 was compared with a measurement."}, "notes": ["r²SCAN can greatly overstate the polar distortion of a salt of Pb or Bi, and the frequencies and the static permittivity may then be well off.", "The indices and the reflectance, at normal incidence, hold well below the gap and above the vibrations, and the polarisability is by Clausius and Mossotti's relation. A single permittivity is a mean over directions, and the single index and the reflectance follow from the mean electronic permittivity. The principal indices are listed lowest first, and the birefringence is their spread.", "Tensors have x along a and y in the plane of a and b, and a Born tensor is that of the atom at its site's listed position, with a row for each direction of the field. An element's sites are numbered in the structure's order.", "The listed frequencies are harmonic, at Γ and transverse, with each degenerate set given once, and a negative one is imaginary. Stability away from Γ wasn't calculated.", "The remaining notes are on the crystal's structure and ground state.", "Without spin–orbit coupling, the gap in r²SCAN+rVV10 of a halide of Tl or Pb is typically about 10% too narrow.", "With spin–orbit coupling a gap in r²SCAN+rVV10 is usually too narrow, so it needn't be nearer the real one than the gap without."], "structure": {"cell": {"a": 4.332, "b": 15.765, "c": 9.859}, "sites": [["Pb", "2a", 0, 0, 0], ["Pb", "2b", 0, 0.5, 0.0315], ["Pb", "4d", 0, 0.2452, 0.7776], ["Se", "2a", 0, 0, 0.7147], ["Br", "4d", 0, 0.1189, 0.2949], ["Br", "4d", 0, 0.3102, 0.078], ["Br", "4d", 0, 0.3629, 0.4687]], "relaxed_in": "r²SCAN+rVV10", "starting_structure": "a calculated one from the Materials Project"}, "values": {"static_permittivity": null, "electronic_permittivity": 6.16, "ionic_permittivity": null, "refractive_index": 2.48, "principal_refractive_indices": [2.438, 2.453, 2.55], "birefringence": 0.112, "reflectance_below_the_gap": 0.181, "electronic_polarisability_Å3_per_formula_unit": 50.8, "static_permittivity_tensor": null, "electronic_permittivity_tensor": [[6.5, 0, 0], [0, 6.02, 0], [0, 0, 5.94]], "born_charges_e": [{"site": "Pb1", "mean": 3.47, "tensor": [[3.21, 0, 0], [0, 3.6, 0], [0, 0, 3.59]]}, {"site": "Pb2", "mean": 3.11, "tensor": [[3.52, 0, 0], [0, 3.69, 0], [0, 0, 2.13]]}, {"site": "Pb3", "mean": 3.83, "tensor": [[4.44, 0, 0], [0, 3.37, 0.22], [0, 0.53, 3.69]]}, {"site": "Se", "mean": -2.31, "tensor": [[-2.54, 0, 0], [0, -1.45, 0], [0, 0, -2.95]]}, {"site": "Br1", "mean": -1.99, "tensor": [[-2.35, 0, 0], [0, -2.1, 0.01], [0, 0.1, -1.52]]}, {"site": "Br2", "mean": -2.0, "tensor": [[-1.69, 0, 0], [0, -2.0, 0.25], [0, 0.03, -2.31]]}, {"site": "Br3", "mean": -1.98, "tensor": [[-2.49, 0, 0], [0, -2.19, -0.37], [0, -0.01, -1.25]]}], "infrared_active_frequencies_cm-1": [-28, 31, 32, 34, 34, 37, 58, 58, 61, 65, 73, 80, 86, 88, 91, 99, 100, 105, 108, 114, 117, 121, 140, 141, 145, 190], "permittivity_that_each_adds": null, "other_optical_frequencies_cm-1": [26, 77, 95, 105], "highest_polar_longitudinal_frequency_cm-1": 203}, "ground_state": {"method": "r²SCAN+rVV10", "program": "dft", "energy_above_hull_meV_per_atom": 28, "magnetic_order": "none"}, "notes_on_the_results": {"notes": ["The static permittivity is too unsure to count as a result. A vibration at Γ is imaginary, at 28i cm⁻¹, so in r²SCAN+rVV10 the crystal would distort, unless zero-point motion or heat holds it. The ions' response holds only at a minimum. Moving the atoms along the vibration at 28i cm⁻¹ would lower the space group to Cm. From the electrons and the real vibrations alone, the static permittivity would be 39.2 along a, 19.1 along b and 21.9 along c, with a mean of 26.7. That leaves out a polar vibration that came out imaginary or at zero, so a real crystal's value may be far higher for a field along that vibration's dipole.", "The lowest optical vibration's kinetic energy is 55% Se, 27% Pb and 18% Br, and the highest one's 85% Se and 12% Pb.", "By site, the lowest vibration's kinetic energy is 55% Se and 23% Pb3."]}, "run_times": {"this_property": ["r²SCAN+rVV10 finite-difference Γ-point phonons with their ground state (11 atoms, 60 k-points): 86 s on 16 vCPUs (AMD EPYC).", "r²SCAN DFPT permittivity and Born charges with their ground state (11 atoms, 60 k-points, further k-points of its own for the field's response): 33 s on 16 vCPUs (AMD EPYC).", "Together these used 32 vCPU-minutes."]}}